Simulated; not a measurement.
{"formula": "Sc11Cu4Al9", "space_group": "Cmmm", "property": "magnetic ground state among collinear orders", "method": {"name": "r²SCAN", "program": "dft", "known_error": "On metals with no moment on V to Ni or in an f shell in our tests, it told rightly whether a magnet has a net moment or is an antiferromagnet in 4 of 7, gave moments to 7 of 18 that have no magnetic order, and made weak magnets' moments several times too large. Its competing phases and elements may have used any of our builds. Put on one zero, their energies agreed within 0.13 meV per atom in nine of ten, but about one magnetic run in fifty ended in another state."}, "structure": {"cell": {"a": 13.31, "b": 20.036, "c": 3.295}, "sites": [["Sc", "2a", 0, 0, 0], ["Sc", "4g", 0.3048, 0, 0], ["Sc", "4i", 0, 0.1608, 0], ["Sc", "4i", 0, 0.3701, 0], ["Sc", "8p", 0.2371, 0.1744, 0], ["Cu", "8q", 0.153, 0.3989, 0.5], ["Al", "2c", 0.5, 0, 0.5], ["Al", "8q", 0.1038, 0.2649, 0.5], ["Al", "8q", 0.1463, 0.0709, 0.5]], "relaxed_in": "r²SCAN", "starting_structure": "a calculated one from the Alexandria database"}, "values": {"magnetic_order": "none", "kind_of_order_is_decided_in_this_method": true, "net_moment_μB_per_formula_unit": 0.0}, "ground_state": {"method": "r²SCAN", "program": "dft", "energy_above_hull_meV_per_atom": 2}, "notes_on_the_results": {"notes": ["No lower state came from starting with parallel or opposed spins."]}}